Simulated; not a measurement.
{"series": "the As vacancy in a stack of Al₂O₃ on In₀.₅Ga₀.₅As(110), by its depth at interface 2, the lower (110) face of In₀.₅Ga₀.₅As under Al₂O₃", "what_changes": "its depth, and with it the local bonds and strain, and the potential of any built-in field, which in a glass is an accident of this small cell", "about": "These values are gathered from the members' own records, and the series may have further members that aren't given here. A pair of members is compared in the methods that have both. The methods disagree on it if two put it in opposite orders, each by more than any stated margin, and it's otherwise too close to tell if one is within that margin. Signs are counted likewise. A percentage is null where the mean size is within the margin. Agreement between methods doesn't show that they're right.", "quantities": [{"quantity": "the level +3/+2, in eV over the valence edge of In₀.₅Ga₀.₅As", "methods_and_checks": ["Plane-wave PAW DFT, with waves that fade out about a cutoff of 510 eV and end at 561, the one k-point (¼, ¼, ¼) and 0.01 eV of Gaussian smearing. The meta-GGA r²SCAN and the screened hybrid HSE06 each relaxed all the atoms, at a fixed lattice. Each cell is a periodic stack of 200 to 350 atoms or so, and a charge's images are corrected for in a model of layered dielectrics. Each charge has the lowest form that a search found near that site with the charge kept at the defect. Where a level lies outside the stack's gap, one of its charges is only metastable, and may lie several eV over a form that gives its carrier to the bands. A layer's band edges are calculated apart, in the same functional on a k-mesh, and lined up by the potential at its inner atoms. They are the bulk material's, and lack a thin layer's confinement, though a monolayer's are those of the lone sheet. A crystal's have r²SCAN's shift from spin–orbit coupling, which nothing else has, and a glass's lie in the tails of its bands. Against 10 measured levels of dangling bonds at Si and SiC under SiO₂, HSE06 was 0.58 eV off on average (28% of the gap). That failed our check, as it did no better between like cases than predicting no change. On Si its +1/0 levels were on average 0.31 eV too low (28%), and its 0/−1 levels 0.13 eV too high (12%). On SiC those of a C adatom over a second-layer C, which may not be the measured centre, were 2.01 eV too high (62%). Against 46 measured levels of main-group defects in bulk crystals, placed in the middle of such stacks' channels, HSE06 gave a value for 43, and was 0.13 eV off on average (7% of the gap). That missed our marks, but beat predicting no change between like cases. Against 24 measured levels of transition metals placed likewise, HSE06 was 0.18 eV off on average (13% of the gap). That passed our check. Against 9 measured levels in insulators, which are less surely assigned, HSE06 gave a value for 7, and was 0.54 eV off on average (8% of the insulator's calculated gap), mostly too low. That missed our marks, but beat predicting no change between like cases. Against 36 measured valence offsets at insulators, HSE06 was 0.73 eV off on average (36% of their size), mostly too low. That missed our marks, but beat predicting no change between like cases. HSE06's isotropic hyperfine couplings were a median of 22% from 9 measured ones. That missed our marks, but beat predicting no change between like cases. On Al₂O₃ on In₀.₅Ga₀.₅As(110): Its faces' As was allowed to bond to the film's metal but not to O, which sets a large dipole. Six As and two Ga atoms there are threefold. In HSE06 the film's bands, and probably its defects' levels with them, lie 1.5 eV lower against the channel than on a cation-terminated (001) face, and the barrier for electrons is 1.2 eV in place of 2.8. Measured barriers are nearer the latter."], "members": [{"member": "0.6 Å into the In₀.₅Ga₀.₅As from interface 2, the lower (110) face of In₀.₅Ga₀.₅As under Al₂O₃ (at As3, which was bonded to two Ga and one In)", "note": "In HSE06 these two charges are never the lowest together. In HSE06 these atoms have left their sites in the clean stack, by up to 1.6 Å: in charge +3, +2, +1, 0, −1 and −2, Ga2. The energies and levels of such a charge include that rearrangement. In charge −1 the atoms ended in different forms in HSE06 and r²SCAN, so part of their difference is one of structure. In HSE06's charge −2 and −3 the stack has rebonded well beyond the defect, and an atom over 5 Å away has moved by over 1 Å. Its energy and levels include that rearrangement. ", "HSE06": 0.41, "HISS": 0.56, "TASK": 0.02, "r²SCAN": 0.12}, {"member": "4.9 Å into the In₀.₅Ga₀.₅As from interface 2, the lower (110) face of In₀.₅Ga₀.₅As under Al₂O₃ (at As29, which was bonded to two Ga and two In)", "note": "In HSE06 these two charges are never the lowest together.", "HSE06": 0.09, "HISS": 0.21, "TASK": -0.27, "r²SCAN": -0.17}, {"member": "7.0 Å into the In₀.₅Ga₀.₅As from interface 2, the lower (110) face of In₀.₅Ga₀.₅As under Al₂O₃ (at As47, which was bonded to two Ga and two In)", "note": "In HSE06 these two charges are never the lowest together. In HSE06's charge −3 a neighbouring In has moved into the vacant site and left its own, which makes another defect. So a level between such a charge and another joins two different defects. In charge −2 the atoms ended in different forms in HSE06 and r²SCAN, so part of their difference is one of structure. In a cell of twice the area, charge −2 relaxed to other bonds, which is part of its change there.", "HSE06": -0.03, "HISS": 0.11, "TASK": -0.37, "r²SCAN": -0.3}, {"member": "9.1 Å into the In₀.₅Ga₀.₅As from interface 2, the lower (110) face of In₀.₅Ga₀.₅As under Al₂O₃ (at As51, which was bonded to two Ga and two In)", "note": "In HSE06 these two charges are never the lowest together. In HSE06's charge −3 a neighbouring In has moved into the vacant site and left its own, which makes another defect. So a level between such a charge and another joins two different defects.", "HSE06": 0.0, "HISS": 0.13, "TASK": -0.43}], "agreement": {"margin": 0.05, "HISS against HSE06": {"on_each_member's_sign": {"agree": 2, "disagree": 0, "too_close_to_tell": 2}, "on_each_pair's_order": {"agree": 5, "disagree": 0, "too_close_to_tell": 1}, "mean_difference": 0.135, "mean_absolute_difference_as_percent_of_the_mean_size": 101.9, "mean_absolute_difference_in_changes_between_members_as_percent_of_their_mean_size": 7.1}, "TASK against HSE06": {"on_each_member's_sign": {"agree": 0, "disagree": 1, "too_close_to_tell": 3}, "on_each_pair's_order": {"agree": 5, "disagree": 0, "too_close_to_tell": 1}, "mean_difference": -0.38, "mean_absolute_difference_as_percent_of_the_mean_size": 286.8, "mean_absolute_difference_in_changes_between_members_as_percent_of_their_mean_size": 21.3}, "r²SCAN against HSE06": {"on_each_member's_sign": {"agree": 1, "disagree": 1, "too_close_to_tell": 1}, "on_each_pair's_order": {"agree": 3, "disagree": 0}, "mean_difference": -0.273, "mean_absolute_difference_as_percent_of_the_mean_size": 154.7, "mean_absolute_difference_in_changes_between_members_as_percent_of_their_mean_size": 6.8}}}, {"quantity": "the level +3/+1, in eV over the valence edge of In₀.₅Ga₀.₅As", "methods_and_checks": ["Plane-wave PAW DFT, with waves that fade out about a cutoff of 510 eV and end at 561, the one k-point (¼, ¼, ¼) and 0.01 eV of Gaussian smearing. The meta-GGA r²SCAN and the screened hybrid HSE06 each relaxed all the atoms, at a fixed lattice. Each cell is a periodic stack of 200 to 350 atoms or so, and a charge's images are corrected for in a model of layered dielectrics. Each charge has the lowest form that a search found near that site with the charge kept at the defect. Where a level lies outside the stack's gap, one of its charges is only metastable, and may lie several eV over a form that gives its carrier to the bands. A layer's band edges are calculated apart, in the same functional on a k-mesh, and lined up by the potential at its inner atoms. They are the bulk material's, and lack a thin layer's confinement, though a monolayer's are those of the lone sheet. A crystal's have r²SCAN's shift from spin–orbit coupling, which nothing else has, and a glass's lie in the tails of its bands. Against 10 measured levels of dangling bonds at Si and SiC under SiO₂, HSE06 was 0.58 eV off on average (28% of the gap). That failed our check, as it did no better between like cases than predicting no change. On Si its +1/0 levels were on average 0.31 eV too low (28%), and its 0/−1 levels 0.13 eV too high (12%). On SiC those of a C adatom over a second-layer C, which may not be the measured centre, were 2.01 eV too high (62%). Against 46 measured levels of main-group defects in bulk crystals, placed in the middle of such stacks' channels, HSE06 gave a value for 43, and was 0.13 eV off on average (7% of the gap). That missed our marks, but beat predicting no change between like cases. Against 24 measured levels of transition metals placed likewise, HSE06 was 0.18 eV off on average (13% of the gap). That passed our check. Against 9 measured levels in insulators, which are less surely assigned, HSE06 gave a value for 7, and was 0.54 eV off on average (8% of the insulator's calculated gap), mostly too low. That missed our marks, but beat predicting no change between like cases. Against 36 measured valence offsets at insulators, HSE06 was 0.73 eV off on average (36% of their size), mostly too low. That missed our marks, but beat predicting no change between like cases. HSE06's isotropic hyperfine couplings were a median of 22% from 9 measured ones. That missed our marks, but beat predicting no change between like cases. On Al₂O₃ on In₀.₅Ga₀.₅As(110): Its faces' As was allowed to bond to the film's metal but not to O, which sets a large dipole. Six As and two Ga atoms there are threefold. In HSE06 the film's bands, and probably its defects' levels with them, lie 1.5 eV lower against the channel than on a cation-terminated (001) face, and the barrier for electrons is 1.2 eV in place of 2.8. Measured barriers are nearer the latter."], "members": [{"member": "0.6 Å into the In₀.₅Ga₀.₅As from interface 2, the lower (110) face of In₀.₅Ga₀.₅As under Al₂O₃ (at As3, which was bonded to two Ga and one In)", "note": "In HSE06 these atoms have left their sites in the clean stack, by up to 1.6 Å: in charge +3, +2, +1, 0, −1 and −2, Ga2. The energies and levels of such a charge include that rearrangement. In charge −1 the atoms ended in different forms in HSE06 and r²SCAN, so part of their difference is one of structure. In HSE06's charge −2 and −3 the stack has rebonded well beyond the defect, and an atom over 5 Å away has moved by over 1 Å. Its energy and levels include that rearrangement. ", "HSE06": -0.02, "HISS": 0.11, "TASK": -0.29, "r²SCAN": -0.23}, {"member": "4.9 Å into the In₀.₅Ga₀.₅As from interface 2, the lower (110) face of In₀.₅Ga₀.₅As under Al₂O₃ (at As29, which was bonded to two Ga and two In)", "HSE06": -0.21, "HISS": -0.08, "TASK": -0.59, "r²SCAN": -0.43}, {"member": "7.0 Å into the In₀.₅Ga₀.₅As from interface 2, the lower (110) face of In₀.₅Ga₀.₅As under Al₂O₃ (at As47, which was bonded to two Ga and two In)", "note": "In HSE06's charge −3 a neighbouring In has moved into the vacant site and left its own, which makes another defect. So a level between such a charge and another joins two different defects. In charge −2 the atoms ended in different forms in HSE06 and r²SCAN, so part of their difference is one of structure. In a cell of twice the area, charge −2 relaxed to other bonds, which is part of its change there.", "HSE06": -0.27, "HISS": -0.12, "TASK": -0.6, "r²SCAN": -0.5}, {"member": "9.1 Å into the In₀.₅Ga₀.₅As from interface 2, the lower (110) face of In₀.₅Ga₀.₅As under Al₂O₃ (at As51, which was bonded to two Ga and two In)", "note": "In HSE06's charge −3 a neighbouring In has moved into the vacant site and left its own, which makes another defect. So a level between such a charge and another joins two different defects.", "HSE06": -0.3, "HISS": -0.16, "TASK": -0.68, "r²SCAN": -0.53}], "agreement": {"margin": 0.05, "HISS against HSE06": {"on_each_member's_sign": {"agree": 3, "disagree": 0, "too_close_to_tell": 1}, "on_each_pair's_order": {"agree": 4, "disagree": 0, "too_close_to_tell": 2}, "mean_difference": 0.138, "mean_absolute_difference_as_percent_of_the_mean_size": 68.8, "mean_absolute_difference_in_changes_between_members_as_percent_of_their_mean_size": 7.8}, "TASK against HSE06": {"on_each_member's_sign": {"agree": 3, "disagree": 0, "too_close_to_tell": 1}, "on_each_pair's_order": {"agree": 4, "disagree": 0, "too_close_to_tell": 2}, "mean_difference": -0.34, "mean_absolute_difference_as_percent_of_the_mean_size": 170.0, "mean_absolute_difference_in_changes_between_members_as_percent_of_their_mean_size": 42.2}, "r²SCAN against HSE06": {"on_each_member's_sign": {"agree": 3, "disagree": 0, "too_close_to_tell": 1}, "on_each_pair's_order": {"agree": 5, "disagree": 0, "too_close_to_tell": 1}, "mean_difference": -0.223, "mean_absolute_difference_as_percent_of_the_mean_size": 111.2, "mean_absolute_difference_in_changes_between_members_as_percent_of_their_mean_size": 7.8}}}, {"quantity": "the level +2/+1, in eV over the valence edge of In₀.₅Ga₀.₅As", "methods_and_checks": ["Plane-wave PAW DFT, with waves that fade out about a cutoff of 510 eV and end at 561, the one k-point (¼, ¼, ¼) and 0.01 eV of Gaussian smearing. The meta-GGA r²SCAN and the screened hybrid HSE06 each relaxed all the atoms, at a fixed lattice. Each cell is a periodic stack of 200 to 350 atoms or so, and a charge's images are corrected for in a model of layered dielectrics. Each charge has the lowest form that a search found near that site with the charge kept at the defect. Where a level lies outside the stack's gap, one of its charges is only metastable, and may lie several eV over a form that gives its carrier to the bands. A layer's band edges are calculated apart, in the same functional on a k-mesh, and lined up by the potential at its inner atoms. They are the bulk material's, and lack a thin layer's confinement, though a monolayer's are those of the lone sheet. A crystal's have r²SCAN's shift from spin–orbit coupling, which nothing else has, and a glass's lie in the tails of its bands. Against 10 measured levels of dangling bonds at Si and SiC under SiO₂, HSE06 was 0.58 eV off on average (28% of the gap). That failed our check, as it did no better between like cases than predicting no change. On Si its +1/0 levels were on average 0.31 eV too low (28%), and its 0/−1 levels 0.13 eV too high (12%). On SiC those of a C adatom over a second-layer C, which may not be the measured centre, were 2.01 eV too high (62%). Against 46 measured levels of main-group defects in bulk crystals, placed in the middle of such stacks' channels, HSE06 gave a value for 43, and was 0.13 eV off on average (7% of the gap). That missed our marks, but beat predicting no change between like cases. Against 24 measured levels of transition metals placed likewise, HSE06 was 0.18 eV off on average (13% of the gap). That passed our check. Against 9 measured levels in insulators, which are less surely assigned, HSE06 gave a value for 7, and was 0.54 eV off on average (8% of the insulator's calculated gap), mostly too low. That missed our marks, but beat predicting no change between like cases. Against 36 measured valence offsets at insulators, HSE06 was 0.73 eV off on average (36% of their size), mostly too low. That missed our marks, but beat predicting no change between like cases. HSE06's isotropic hyperfine couplings were a median of 22% from 9 measured ones. That missed our marks, but beat predicting no change between like cases. On Al₂O₃ on In₀.₅Ga₀.₅As(110): Its faces' As was allowed to bond to the film's metal but not to O, which sets a large dipole. Six As and two Ga atoms there are threefold. In HSE06 the film's bands, and probably its defects' levels with them, lie 1.5 eV lower against the channel than on a cation-terminated (001) face, and the barrier for electrons is 1.2 eV in place of 2.8. Measured barriers are nearer the latter."], "members": [{"member": "0.6 Å into the In₀.₅Ga₀.₅As from interface 2, the lower (110) face of In₀.₅Ga₀.₅As under Al₂O₃ (at As3, which was bonded to two Ga and one In)", "note": "In HSE06 these two charges are never the lowest together. In HSE06 these atoms have left their sites in the clean stack, by up to 1.6 Å: in charge +3, +2, +1, 0, −1 and −2, Ga2. The energies and levels of such a charge include that rearrangement. In charge −1 the atoms ended in different forms in HSE06 and r²SCAN, so part of their difference is one of structure. In HSE06's charge −2 and −3 the stack has rebonded well beyond the defect, and an atom over 5 Å away has moved by over 1 Å. Its energy and levels include that rearrangement. ", "HSE06": -0.44, "HISS": -0.34, "TASK": -0.6, "r²SCAN": -0.58}, {"member": "4.9 Å into the In₀.₅Ga₀.₅As from interface 2, the lower (110) face of In₀.₅Ga₀.₅As under Al₂O₃ (at As29, which was bonded to two Ga and two In)", "note": "In HSE06 these two charges are never the lowest together.", "HSE06": -0.51, "HISS": -0.38, "TASK": -0.9}, {"member": "7.0 Å into the In₀.₅Ga₀.₅As from interface 2, the lower (110) face of In₀.₅Ga₀.₅As under Al₂O₃ (at As47, which was bonded to two Ga and two In)", "note": "In HSE06 these two charges are never the lowest together. In HSE06's charge −3 a neighbouring In has moved into the vacant site and left its own, which makes another defect. So a level between such a charge and another joins two different defects. In charge −2 the atoms ended in different forms in HSE06 and r²SCAN, so part of their difference is one of structure. In a cell of twice the area, charge −2 relaxed to other bonds, which is part of its change there.", "HSE06": -0.52, "HISS": -0.34, "TASK": -0.83, "r²SCAN": -0.71}, {"member": "9.1 Å into the In₀.₅Ga₀.₅As from interface 2, the lower (110) face of In₀.₅Ga₀.₅As under Al₂O₃ (at As51, which was bonded to two Ga and two In)", "note": "In HSE06 these two charges are never the lowest together. In HSE06's charge −3 a neighbouring In has moved into the vacant site and left its own, which makes another defect. So a level between such a charge and another joins two different defects.", "HSE06": -0.59, "HISS": -0.45, "TASK": -0.93}]}, {"quantity": "the level −2/−3, in eV over the valence edge of In₀.₅Ga₀.₅As", "methods_and_checks": ["Plane-wave PAW DFT, with waves that fade out about a cutoff of 510 eV and end at 561, the one k-point (¼, ¼, ¼) and 0.01 eV of Gaussian smearing. The meta-GGA r²SCAN and the screened hybrid HSE06 each relaxed all the atoms, at a fixed lattice. Each cell is a periodic stack of 200 to 350 atoms or so, and a charge's images are corrected for in a model of layered dielectrics. Each charge has the lowest form that a search found near that site with the charge kept at the defect. Where a level lies outside the stack's gap, one of its charges is only metastable, and may lie several eV over a form that gives its carrier to the bands. A layer's band edges are calculated apart, in the same functional on a k-mesh, and lined up by the potential at its inner atoms. They are the bulk material's, and lack a thin layer's confinement, though a monolayer's are those of the lone sheet. A crystal's have r²SCAN's shift from spin–orbit coupling, which nothing else has, and a glass's lie in the tails of its bands. Against 10 measured levels of dangling bonds at Si and SiC under SiO₂, HSE06 was 0.58 eV off on average (28% of the gap). That failed our check, as it did no better between like cases than predicting no change. On Si its +1/0 levels were on average 0.31 eV too low (28%), and its 0/−1 levels 0.13 eV too high (12%). On SiC those of a C adatom over a second-layer C, which may not be the measured centre, were 2.01 eV too high (62%). Against 46 measured levels of main-group defects in bulk crystals, placed in the middle of such stacks' channels, HSE06 gave a value for 43, and was 0.13 eV off on average (7% of the gap). That missed our marks, but beat predicting no change between like cases. Against 24 measured levels of transition metals placed likewise, HSE06 was 0.18 eV off on average (13% of the gap). That passed our check. Against 9 measured levels in insulators, which are less surely assigned, HSE06 gave a value for 7, and was 0.54 eV off on average (8% of the insulator's calculated gap), mostly too low. That missed our marks, but beat predicting no change between like cases. Against 36 measured valence offsets at insulators, HSE06 was 0.73 eV off on average (36% of their size), mostly too low. That missed our marks, but beat predicting no change between like cases. HSE06's isotropic hyperfine couplings were a median of 22% from 9 measured ones. That missed our marks, but beat predicting no change between like cases. On Al₂O₃ on In₀.₅Ga₀.₅As(110): Its faces' As was allowed to bond to the film's metal but not to O, which sets a large dipole. Six As and two Ga atoms there are threefold. In HSE06 the film's bands, and probably its defects' levels with them, lie 1.5 eV lower against the channel than on a cation-terminated (001) face, and the barrier for electrons is 1.2 eV in place of 2.8. Measured barriers are nearer the latter."], "members": [{"member": "0.6 Å into the In₀.₅Ga₀.₅As from interface 2, the lower (110) face of In₀.₅Ga₀.₅As under Al₂O₃ (at As3, which was bonded to two Ga and one In)", "note": "In HSE06 these two charges are never the lowest together. In HSE06 these atoms have left their sites in the clean stack, by up to 1.6 Å: in charge +3, +2, +1, 0, −1 and −2, Ga2. The energies and levels of such a charge include that rearrangement. In charge −1 the atoms ended in different forms in HSE06 and r²SCAN, so part of their difference is one of structure. In HSE06's charge −2 and −3 the stack has rebonded well beyond the defect, and an atom over 5 Å away has moved by over 1 Å. Its energy and levels include that rearrangement. ", "HSE06": 1.38, "HISS": 1.64, "TASK": 1.57}, {"member": "2.9 Å into the In₀.₅Ga₀.₅As from interface 2, the lower (110) face of In₀.₅Ga₀.₅As under Al₂O₃ (at As14, which was bonded to two Ga and two In)", "note": "In HSE06 these two charges are never the lowest together. In HSE06's charge −3 a neighbouring In has moved into the vacant site and left its own, which makes another defect. So a level between such a charge and another joins two different defects. In HSE06 these atoms have left their sites in the clean stack, by up to 2.0 Å: in charge +1, Ga2; in charge −1, Ga2 and In19; in charge −2, In19. The energies and levels of such a charge include that rearrangement. In charge −1 the atoms ended in different forms in HSE06 and r²SCAN, so part of their difference is one of structure. A cell of twice the area moves HSE06's energy of charge −3 by -0.18 eV, so the values aren't converged to better than that.", "HISS": 1.18, "TASK": 0.94, "r²SCAN": 0.73}, {"member": "7.0 Å into the In₀.₅Ga₀.₅As from interface 2, the lower (110) face of In₀.₅Ga₀.₅As under Al₂O₃ (at As47, which was bonded to two Ga and two In)", "note": "In HSE06 these two charges are never the lowest together. In HSE06's charge −3 a neighbouring In has moved into the vacant site and left its own, which makes another defect. So a level between such a charge and another joins two different defects. In charge −2 the atoms ended in different forms in HSE06 and r²SCAN, so part of their difference is one of structure. In a cell of twice the area, charge −2 relaxed to other bonds, which is part of its change there."}, {"member": "9.1 Å into the In₀.₅Ga₀.₅As from interface 2, the lower (110) face of In₀.₅Ga₀.₅As under Al₂O₃ (at As51, which was bonded to two Ga and two In)", "note": "In HSE06 these two charges are never the lowest together. In HSE06's charge −3 a neighbouring In has moved into the vacant site and left its own, which makes another defect. So a level between such a charge and another joins two different defects.", "HSE06": 1.01, "TASK": 0.98, "r²SCAN": 0.78}]}, {"quantity": "the formation energy of charge +3, in eV, with atoms exchanged with their elements and the Fermi level at the valence edge of In₀.₅Ga₀.₅As", "methods_and_checks": ["Plane-wave PAW DFT, with waves that fade out about a cutoff of 510 eV and end at 561, the one k-point (¼, ¼, ¼) and 0.01 eV of Gaussian smearing. The meta-GGA r²SCAN and the screened hybrid HSE06 each relaxed all the atoms, at a fixed lattice. Each cell is a periodic stack of 200 to 350 atoms or so, and a charge's images are corrected for in a model of layered dielectrics. Each charge has the lowest form that a search found near that site with the charge kept at the defect. Where a level lies outside the stack's gap, one of its charges is only metastable, and may lie several eV over a form that gives its carrier to the bands. A layer's band edges are calculated apart, in the same functional on a k-mesh, and lined up by the potential at its inner atoms. They are the bulk material's, and lack a thin layer's confinement, though a monolayer's are those of the lone sheet. A crystal's have r²SCAN's shift from spin–orbit coupling, which nothing else has, and a glass's lie in the tails of its bands. Against 10 measured levels of dangling bonds at Si and SiC under SiO₂, HSE06 was 0.58 eV off on average (28% of the gap). That failed our check, as it did no better between like cases than predicting no change. On Si its +1/0 levels were on average 0.31 eV too low (28%), and its 0/−1 levels 0.13 eV too high (12%). On SiC those of a C adatom over a second-layer C, which may not be the measured centre, were 2.01 eV too high (62%). Against 46 measured levels of main-group defects in bulk crystals, placed in the middle of such stacks' channels, HSE06 gave a value for 43, and was 0.13 eV off on average (7% of the gap). That missed our marks, but beat predicting no change between like cases. Against 24 measured levels of transition metals placed likewise, HSE06 was 0.18 eV off on average (13% of the gap). That passed our check. Against 9 measured levels in insulators, which are less surely assigned, HSE06 gave a value for 7, and was 0.54 eV off on average (8% of the insulator's calculated gap), mostly too low. That missed our marks, but beat predicting no change between like cases. Against 36 measured valence offsets at insulators, HSE06 was 0.73 eV off on average (36% of their size), mostly too low. That missed our marks, but beat predicting no change between like cases. HSE06's isotropic hyperfine couplings were a median of 22% from 9 measured ones. That missed our marks, but beat predicting no change between like cases. On Al₂O₃ on In₀.₅Ga₀.₅As(110): Its faces' As was allowed to bond to the film's metal but not to O, which sets a large dipole. Six As and two Ga atoms there are threefold. In HSE06 the film's bands, and probably its defects' levels with them, lie 1.5 eV lower against the channel than on a cation-terminated (001) face, and the barrier for electrons is 1.2 eV in place of 2.8. Measured barriers are nearer the latter."], "members": [{"member": "0.6 Å into the In₀.₅Ga₀.₅As from interface 2, the lower (110) face of In₀.₅Ga₀.₅As under Al₂O₃ (at As3, which was bonded to two Ga and one In)", "note": "In HSE06 these atoms have left their sites in the clean stack, by up to 1.6 Å: in charge +3, +2, +1, 0, −1 and −2, Ga2. The energies and levels of such a charge include that rearrangement. In charge −1 the atoms ended in different forms in HSE06 and r²SCAN, so part of their difference is one of structure. In HSE06's charge −2 and −3 the stack has rebonded well beyond the defect, and an atom over 5 Å away has moved by over 1 Å. Its energy and levels include that rearrangement. ", "HSE06": 0.66, "HISS": 0.54, "r²SCAN": 1.36}, {"member": "4.9 Å into the In₀.₅Ga₀.₅As from interface 2, the lower (110) face of In₀.₅Ga₀.₅As under Al₂O₃ (at As29, which was bonded to two Ga and two In)", "HSE06": 2.61, "HISS": 2.53, "r²SCAN": 3.27}, {"member": "7.0 Å into the In₀.₅Ga₀.₅As from interface 2, the lower (110) face of In₀.₅Ga₀.₅As under Al₂O₃ (at As47, which was bonded to two Ga and two In)", "note": "In HSE06's charge −3 a neighbouring In has moved into the vacant site and left its own, which makes another defect. So a level between such a charge and another joins two different defects. In charge −2 the atoms ended in different forms in HSE06 and r²SCAN, so part of their difference is one of structure. In a cell of twice the area, charge −2 relaxed to other bonds, which is part of its change there.", "HSE06": 2.88, "HISS": 2.83, "r²SCAN": 3.54}, {"member": "9.1 Å into the In₀.₅Ga₀.₅As from interface 2, the lower (110) face of In₀.₅Ga₀.₅As under Al₂O₃ (at As51, which was bonded to two Ga and two In)", "note": "In HSE06's charge −3 a neighbouring In has moved into the vacant site and left its own, which makes another defect. So a level between such a charge and another joins two different defects.", "HSE06": 2.72, "HISS": 2.66, "r²SCAN": 3.39}], "agreement": {"margin": 0.05, "all methods": {"on_each_member's_sign": {"agree": 4, "disagree": 0}, "on_each_pair's_order": {"agree": 6, "disagree": 0}}, "HISS against HSE06": {"on_each_member's_sign": {"agree": 4, "disagree": 0}, "on_each_pair's_order": {"agree": 6, "disagree": 0}, "mean_difference": -0.0775, "mean_absolute_difference_as_percent_of_the_mean_size": 3.5, "mean_absolute_difference_in_changes_between_members_as_percent_of_their_mean_size": 3.4}, "r²SCAN against HSE06": {"on_each_member's_sign": {"agree": 4, "disagree": 0}, "on_each_pair's_order": {"agree": 6, "disagree": 0}, "mean_difference": 0.673, "mean_absolute_difference_as_percent_of_the_mean_size": 30.3, "mean_absolute_difference_in_changes_between_members_as_percent_of_their_mean_size": 1.9}}}, {"quantity": "the formation energy of charge +2, in eV, with atoms exchanged with their elements and the Fermi level at the valence edge of In₀.₅Ga₀.₅As", "methods_and_checks": ["Plane-wave PAW DFT, with waves that fade out about a cutoff of 510 eV and end at 561, the one k-point (¼, ¼, ¼) and 0.01 eV of Gaussian smearing. The meta-GGA r²SCAN and the screened hybrid HSE06 each relaxed all the atoms, at a fixed lattice. Each cell is a periodic stack of 200 to 350 atoms or so, and a charge's images are corrected for in a model of layered dielectrics. Each charge has the lowest form that a search found near that site with the charge kept at the defect. Where a level lies outside the stack's gap, one of its charges is only metastable, and may lie several eV over a form that gives its carrier to the bands. A layer's band edges are calculated apart, in the same functional on a k-mesh, and lined up by the potential at its inner atoms. They are the bulk material's, and lack a thin layer's confinement, though a monolayer's are those of the lone sheet. A crystal's have r²SCAN's shift from spin–orbit coupling, which nothing else has, and a glass's lie in the tails of its bands. Against 10 measured levels of dangling bonds at Si and SiC under SiO₂, HSE06 was 0.58 eV off on average (28% of the gap). That failed our check, as it did no better between like cases than predicting no change. On Si its +1/0 levels were on average 0.31 eV too low (28%), and its 0/−1 levels 0.13 eV too high (12%). On SiC those of a C adatom over a second-layer C, which may not be the measured centre, were 2.01 eV too high (62%). Against 46 measured levels of main-group defects in bulk crystals, placed in the middle of such stacks' channels, HSE06 gave a value for 43, and was 0.13 eV off on average (7% of the gap). That missed our marks, but beat predicting no change between like cases. Against 24 measured levels of transition metals placed likewise, HSE06 was 0.18 eV off on average (13% of the gap). That passed our check. Against 9 measured levels in insulators, which are less surely assigned, HSE06 gave a value for 7, and was 0.54 eV off on average (8% of the insulator's calculated gap), mostly too low. That missed our marks, but beat predicting no change between like cases. Against 36 measured valence offsets at insulators, HSE06 was 0.73 eV off on average (36% of their size), mostly too low. That missed our marks, but beat predicting no change between like cases. HSE06's isotropic hyperfine couplings were a median of 22% from 9 measured ones. That missed our marks, but beat predicting no change between like cases. On Al₂O₃ on In₀.₅Ga₀.₅As(110): Its faces' As was allowed to bond to the film's metal but not to O, which sets a large dipole. Six As and two Ga atoms there are threefold. In HSE06 the film's bands, and probably its defects' levels with them, lie 1.5 eV lower against the channel than on a cation-terminated (001) face, and the barrier for electrons is 1.2 eV in place of 2.8. Measured barriers are nearer the latter."], "members": [{"member": "0.6 Å into the In₀.₅Ga₀.₅As from interface 2, the lower (110) face of In₀.₅Ga₀.₅As under Al₂O₃ (at As3, which was bonded to two Ga and one In)", "note": "In HSE06 these atoms have left their sites in the clean stack, by up to 1.6 Å: in charge +3, +2, +1, 0, −1 and −2, Ga2. The energies and levels of such a charge include that rearrangement. In charge −1 the atoms ended in different forms in HSE06 and r²SCAN, so part of their difference is one of structure. In HSE06's charge −2 and −3 the stack has rebonded well beyond the defect, and an atom over 5 Å away has moved by over 1 Å. Its energy and levels include that rearrangement. ", "HISS": 1.1, "r²SCAN": 1.48}, {"member": "4.9 Å into the In₀.₅Ga₀.₅As from interface 2, the lower (110) face of In₀.₅Ga₀.₅As under Al₂O₃ (at As29, which was bonded to two Ga and two In)", "HSE06": 2.7, "HISS": 2.74, "r²SCAN": 3.1}, {"member": "7.0 Å into the In₀.₅Ga₀.₅As from interface 2, the lower (110) face of In₀.₅Ga₀.₅As under Al₂O₃ (at As47, which was bonded to two Ga and two In)", "note": "In HSE06's charge −3 a neighbouring In has moved into the vacant site and left its own, which makes another defect. So a level between such a charge and another joins two different defects. In charge −2 the atoms ended in different forms in HSE06 and r²SCAN, so part of their difference is one of structure. In a cell of twice the area, charge −2 relaxed to other bonds, which is part of its change there.", "HSE06": 2.85, "HISS": 2.94, "r²SCAN": 3.24}, {"member": "9.1 Å into the In₀.₅Ga₀.₅As from interface 2, the lower (110) face of In₀.₅Ga₀.₅As under Al₂O₃ (at As51, which was bonded to two Ga and two In)", "note": "In HSE06's charge −3 a neighbouring In has moved into the vacant site and left its own, which makes another defect. So a level between such a charge and another joins two different defects.", "HSE06": 2.72, "HISS": 2.79}]}, {"quantity": "the formation energy of charge +1, in eV, with atoms exchanged with their elements and the Fermi level at the valence edge of In₀.₅Ga₀.₅As", "methods_and_checks": ["Plane-wave PAW DFT, with waves that fade out about a cutoff of 510 eV and end at 561, the one k-point (¼, ¼, ¼) and 0.01 eV of Gaussian smearing. The meta-GGA r²SCAN and the screened hybrid HSE06 each relaxed all the atoms, at a fixed lattice. Each cell is a periodic stack of 200 to 350 atoms or so, and a charge's images are corrected for in a model of layered dielectrics. Each charge has the lowest form that a search found near that site with the charge kept at the defect. Where a level lies outside the stack's gap, one of its charges is only metastable, and may lie several eV over a form that gives its carrier to the bands. A layer's band edges are calculated apart, in the same functional on a k-mesh, and lined up by the potential at its inner atoms. They are the bulk material's, and lack a thin layer's confinement, though a monolayer's are those of the lone sheet. A crystal's have r²SCAN's shift from spin–orbit coupling, which nothing else has, and a glass's lie in the tails of its bands. Against 10 measured levels of dangling bonds at Si and SiC under SiO₂, HSE06 was 0.58 eV off on average (28% of the gap). That failed our check, as it did no better between like cases than predicting no change. On Si its +1/0 levels were on average 0.31 eV too low (28%), and its 0/−1 levels 0.13 eV too high (12%). On SiC those of a C adatom over a second-layer C, which may not be the measured centre, were 2.01 eV too high (62%). Against 46 measured levels of main-group defects in bulk crystals, placed in the middle of such stacks' channels, HSE06 gave a value for 43, and was 0.13 eV off on average (7% of the gap). That missed our marks, but beat predicting no change between like cases. Against 24 measured levels of transition metals placed likewise, HSE06 was 0.18 eV off on average (13% of the gap). That passed our check. Against 9 measured levels in insulators, which are less surely assigned, HSE06 gave a value for 7, and was 0.54 eV off on average (8% of the insulator's calculated gap), mostly too low. That missed our marks, but beat predicting no change between like cases. Against 36 measured valence offsets at insulators, HSE06 was 0.73 eV off on average (36% of their size), mostly too low. That missed our marks, but beat predicting no change between like cases. HSE06's isotropic hyperfine couplings were a median of 22% from 9 measured ones. That missed our marks, but beat predicting no change between like cases. On Al₂O₃ on In₀.₅Ga₀.₅As(110): Its faces' As was allowed to bond to the film's metal but not to O, which sets a large dipole. Six As and two Ga atoms there are threefold. In HSE06 the film's bands, and probably its defects' levels with them, lie 1.5 eV lower against the channel than on a cation-terminated (001) face, and the barrier for electrons is 1.2 eV in place of 2.8. Measured barriers are nearer the latter."], "members": [{"member": "0.6 Å into the In₀.₅Ga₀.₅As from interface 2, the lower (110) face of In₀.₅Ga₀.₅As under Al₂O₃ (at As3, which was bonded to two Ga and one In)", "note": "In HSE06 these atoms have left their sites in the clean stack, by up to 1.6 Å: in charge +3, +2, +1, 0, −1 and −2, Ga2. The energies and levels of such a charge include that rearrangement. In charge −1 the atoms ended in different forms in HSE06 and r²SCAN, so part of their difference is one of structure. In HSE06's charge −2 and −3 the stack has rebonded well beyond the defect, and an atom over 5 Å away has moved by over 1 Å. Its energy and levels include that rearrangement. ", "HSE06": 0.63, "HISS": 0.76, "r²SCAN": 0.91}, {"member": "2.9 Å into the In₀.₅Ga₀.₅As from interface 2, the lower (110) face of In₀.₅Ga₀.₅As under Al₂O₃ (at As14, which was bonded to two Ga and two In)", "note": "In HSE06's charge −3 a neighbouring In has moved into the vacant site and left its own, which makes another defect. So a level between such a charge and another joins two different defects. In HSE06 these atoms have left their sites in the clean stack, by up to 2.0 Å: in charge +1, Ga2; in charge −1, Ga2 and In19; in charge −2, In19. The energies and levels of such a charge include that rearrangement. In charge −1 the atoms ended in different forms in HSE06 and r²SCAN, so part of their difference is one of structure. A cell of twice the area moves HSE06's energy of charge −3 by -0.18 eV, so the values aren't converged to better than that.", "HSE06": 1.78, "HISS": 2.11, "r²SCAN": 1.98}, {"member": "4.9 Å into the In₀.₅Ga₀.₅As from interface 2, the lower (110) face of In₀.₅Ga₀.₅As under Al₂O₃ (at As29, which was bonded to two Ga and two In)", "HSE06": 2.19, "HISS": 2.36, "r²SCAN": 2.41}, {"member": "7.0 Å into the In₀.₅Ga₀.₅As from interface 2, the lower (110) face of In₀.₅Ga₀.₅As under Al₂O₃ (at As47, which was bonded to two Ga and two In)", "note": "In HSE06's charge −3 a neighbouring In has moved into the vacant site and left its own, which makes another defect. So a level between such a charge and another joins two different defects. In charge −2 the atoms ended in different forms in HSE06 and r²SCAN, so part of their difference is one of structure. In a cell of twice the area, charge −2 relaxed to other bonds, which is part of its change there.", "HSE06": 2.33, "HISS": 2.6, "r²SCAN": 2.53}, {"member": "9.1 Å into the In₀.₅Ga₀.₅As from interface 2, the lower (110) face of In₀.₅Ga₀.₅As under Al₂O₃ (at As51, which was bonded to two Ga and two In)", "note": "In HSE06's charge −3 a neighbouring In has moved into the vacant site and left its own, which makes another defect. So a level between such a charge and another joins two different defects.", "HSE06": 2.13, "HISS": 2.34, "r²SCAN": 2.32}], "agreement": {"margin": 0.05, "all methods": {"on_each_member's_sign": {"agree": 5, "disagree": 0}, "on_each_pair's_order": {"agree": 9, "disagree": 0, "too_close_to_tell": 1}}, "HISS against HSE06": {"on_each_member's_sign": {"agree": 5, "disagree": 0}, "on_each_pair's_order": {"agree": 9, "disagree": 0, "too_close_to_tell": 1}, "mean_difference": 0.222, "mean_absolute_difference_as_percent_of_the_mean_size": 12.3, "mean_absolute_difference_in_changes_between_members_as_percent_of_their_mean_size": 13.1}, "r²SCAN against HSE06": {"on_each_member's_sign": {"agree": 5, "disagree": 0}, "on_each_pair's_order": {"agree": 10, "disagree": 0}, "mean_difference": 0.218, "mean_absolute_difference_as_percent_of_the_mean_size": 12.0, "mean_absolute_difference_in_changes_between_members_as_percent_of_their_mean_size": 5.2}}}, {"quantity": "the formation energy of charge −2, in eV, with atoms exchanged with their elements and the Fermi level at the valence edge of In₀.₅Ga₀.₅As", "methods_and_checks": ["Plane-wave PAW DFT, with waves that fade out about a cutoff of 510 eV and end at 561, the one k-point (¼, ¼, ¼) and 0.01 eV of Gaussian smearing. The meta-GGA r²SCAN and the screened hybrid HSE06 each relaxed all the atoms, at a fixed lattice. Each cell is a periodic stack of 200 to 350 atoms or so, and a charge's images are corrected for in a model of layered dielectrics. Each charge has the lowest form that a search found near that site with the charge kept at the defect. Where a level lies outside the stack's gap, one of its charges is only metastable, and may lie several eV over a form that gives its carrier to the bands. A layer's band edges are calculated apart, in the same functional on a k-mesh, and lined up by the potential at its inner atoms. They are the bulk material's, and lack a thin layer's confinement, though a monolayer's are those of the lone sheet. A crystal's have r²SCAN's shift from spin–orbit coupling, which nothing else has, and a glass's lie in the tails of its bands. Against 10 measured levels of dangling bonds at Si and SiC under SiO₂, HSE06 was 0.58 eV off on average (28% of the gap). That failed our check, as it did no better between like cases than predicting no change. On Si its +1/0 levels were on average 0.31 eV too low (28%), and its 0/−1 levels 0.13 eV too high (12%). On SiC those of a C adatom over a second-layer C, which may not be the measured centre, were 2.01 eV too high (62%). Against 46 measured levels of main-group defects in bulk crystals, placed in the middle of such stacks' channels, HSE06 gave a value for 43, and was 0.13 eV off on average (7% of the gap). That missed our marks, but beat predicting no change between like cases. Against 24 measured levels of transition metals placed likewise, HSE06 was 0.18 eV off on average (13% of the gap). That passed our check. Against 9 measured levels in insulators, which are less surely assigned, HSE06 gave a value for 7, and was 0.54 eV off on average (8% of the insulator's calculated gap), mostly too low. That missed our marks, but beat predicting no change between like cases. Against 36 measured valence offsets at insulators, HSE06 was 0.73 eV off on average (36% of their size), mostly too low. That missed our marks, but beat predicting no change between like cases. HSE06's isotropic hyperfine couplings were a median of 22% from 9 measured ones. That missed our marks, but beat predicting no change between like cases. On Al₂O₃ on In₀.₅Ga₀.₅As(110): Its faces' As was allowed to bond to the film's metal but not to O, which sets a large dipole. Six As and two Ga atoms there are threefold. In HSE06 the film's bands, and probably its defects' levels with them, lie 1.5 eV lower against the channel than on a cation-terminated (001) face, and the barrier for electrons is 1.2 eV in place of 2.8. Measured barriers are nearer the latter."], "members": [{"member": "0.6 Å into the In₀.₅Ga₀.₅As from interface 2, the lower (110) face of In₀.₅Ga₀.₅As under Al₂O₃ (at As3, which was bonded to two Ga and one In)", "note": "In HSE06 these atoms have left their sites in the clean stack, by up to 1.6 Å: in charge +3, +2, +1, 0, −1 and −2, Ga2. The energies and levels of such a charge include that rearrangement. In charge −1 the atoms ended in different forms in HSE06 and r²SCAN, so part of their difference is one of structure. In HSE06's charge −2 and −3 the stack has rebonded well beyond the defect, and an atom over 5 Å away has moved by over 1 Å. Its energy and levels include that rearrangement. ", "HSE06": 4.46, "HISS": 5.33, "r²SCAN": 3.93}, {"member": "2.9 Å into the In₀.₅Ga₀.₅As from interface 2, the lower (110) face of In₀.₅Ga₀.₅As under Al₂O₃ (at As14, which was bonded to two Ga and two In)", "note": "In HSE06's charge −3 a neighbouring In has moved into the vacant site and left its own, which makes another defect. So a level between such a charge and another joins two different defects. In HSE06 these atoms have left their sites in the clean stack, by up to 2.0 Å: in charge +1, Ga2; in charge −1, Ga2 and In19; in charge −2, In19. The energies and levels of such a charge include that rearrangement. In charge −1 the atoms ended in different forms in HSE06 and r²SCAN, so part of their difference is one of structure. A cell of twice the area moves HSE06's energy of charge −3 by -0.18 eV, so the values aren't converged to better than that.", "HSE06": 4.1, "HISS": 4.94, "r²SCAN": 3.61}, {"member": "7.0 Å into the In₀.₅Ga₀.₅As from interface 2, the lower (110) face of In₀.₅Ga₀.₅As under Al₂O₃ (at As47, which was bonded to two Ga and two In)", "note": "In HSE06's charge −3 a neighbouring In has moved into the vacant site and left its own, which makes another defect. So a level between such a charge and another joins two different defects. In charge −2 the atoms ended in different forms in HSE06 and r²SCAN, so part of their difference is one of structure. In a cell of twice the area, charge −2 relaxed to other bonds, which is part of its change there.", "HSE06": 4.94, "HISS": 5.92, "r²SCAN": 4.37}, {"member": "9.1 Å into the In₀.₅Ga₀.₅As from interface 2, the lower (110) face of In₀.₅Ga₀.₅As under Al₂O₃ (at As51, which was bonded to two Ga and two In)", "note": "In HSE06's charge −3 a neighbouring In has moved into the vacant site and left its own, which makes another defect. So a level between such a charge and another joins two different defects.", "HSE06": 4.71, "HISS": 5.62, "r²SCAN": 4.16}], "agreement": {"margin": 0.05, "all methods": {"on_each_member's_sign": {"agree": 4, "disagree": 0}, "on_each_pair's_order": {"agree": 6, "disagree": 0}}, "HISS against HSE06": {"on_each_member's_sign": {"agree": 4, "disagree": 0}, "on_each_pair's_order": {"agree": 6, "disagree": 0}, "mean_difference": 0.9, "mean_absolute_difference_as_percent_of_the_mean_size": 19.8, "mean_absolute_difference_in_changes_between_members_as_percent_of_their_mean_size": 16.6}, "r²SCAN against HSE06": {"on_each_member's_sign": {"agree": 4, "disagree": 0}, "on_each_pair's_order": {"agree": 6, "disagree": 0}, "mean_difference": -0.535, "mean_absolute_difference_as_percent_of_the_mean_size": 11.8, "mean_absolute_difference_in_changes_between_members_as_percent_of_their_mean_size": 9.4}}}, {"quantity": "the formation energy of charge −3, in eV, with atoms exchanged with their elements and the Fermi level at the valence edge of In₀.₅Ga₀.₅As", "methods_and_checks": ["Plane-wave PAW DFT, with waves that fade out about a cutoff of 510 eV and end at 561, the one k-point (¼, ¼, ¼) and 0.01 eV of Gaussian smearing. The meta-GGA r²SCAN and the screened hybrid HSE06 each relaxed all the atoms, at a fixed lattice. Each cell is a periodic stack of 200 to 350 atoms or so, and a charge's images are corrected for in a model of layered dielectrics. Each charge has the lowest form that a search found near that site with the charge kept at the defect. Where a level lies outside the stack's gap, one of its charges is only metastable, and may lie several eV over a form that gives its carrier to the bands. A layer's band edges are calculated apart, in the same functional on a k-mesh, and lined up by the potential at its inner atoms. They are the bulk material's, and lack a thin layer's confinement, though a monolayer's are those of the lone sheet. A crystal's have r²SCAN's shift from spin–orbit coupling, which nothing else has, and a glass's lie in the tails of its bands. Against 10 measured levels of dangling bonds at Si and SiC under SiO₂, HSE06 was 0.58 eV off on average (28% of the gap). That failed our check, as it did no better between like cases than predicting no change. On Si its +1/0 levels were on average 0.31 eV too low (28%), and its 0/−1 levels 0.13 eV too high (12%). On SiC those of a C adatom over a second-layer C, which may not be the measured centre, were 2.01 eV too high (62%). Against 46 measured levels of main-group defects in bulk crystals, placed in the middle of such stacks' channels, HSE06 gave a value for 43, and was 0.13 eV off on average (7% of the gap). That missed our marks, but beat predicting no change between like cases. Against 24 measured levels of transition metals placed likewise, HSE06 was 0.18 eV off on average (13% of the gap). That passed our check. Against 9 measured levels in insulators, which are less surely assigned, HSE06 gave a value for 7, and was 0.54 eV off on average (8% of the insulator's calculated gap), mostly too low. That missed our marks, but beat predicting no change between like cases. Against 36 measured valence offsets at insulators, HSE06 was 0.73 eV off on average (36% of their size), mostly too low. That missed our marks, but beat predicting no change between like cases. HSE06's isotropic hyperfine couplings were a median of 22% from 9 measured ones. That missed our marks, but beat predicting no change between like cases. On Al₂O₃ on In₀.₅Ga₀.₅As(110): Its faces' As was allowed to bond to the film's metal but not to O, which sets a large dipole. Six As and two Ga atoms there are threefold. In HSE06 the film's bands, and probably its defects' levels with them, lie 1.5 eV lower against the channel than on a cation-terminated (001) face, and the barrier for electrons is 1.2 eV in place of 2.8. Measured barriers are nearer the latter."], "members": [{"member": "0.6 Å into the In₀.₅Ga₀.₅As from interface 2, the lower (110) face of In₀.₅Ga₀.₅As under Al₂O₃ (at As3, which was bonded to two Ga and one In)", "note": "In HSE06 these atoms have left their sites in the clean stack, by up to 1.6 Å: in charge +3, +2, +1, 0, −1 and −2, Ga2. The energies and levels of such a charge include that rearrangement. In charge −1 the atoms ended in different forms in HSE06 and r²SCAN, so part of their difference is one of structure. In HSE06's charge −2 and −3 the stack has rebonded well beyond the defect, and an atom over 5 Å away has moved by over 1 Å. Its energy and levels include that rearrangement. ", "HSE06": 5.84, "HISS": 6.97}, {"member": "2.9 Å into the In₀.₅Ga₀.₅As from interface 2, the lower (110) face of In₀.₅Ga₀.₅As under Al₂O₃ (at As14, which was bonded to two Ga and two In)", "note": "In HSE06's charge −3 a neighbouring In has moved into the vacant site and left its own, which makes another defect. So a level between such a charge and another joins two different defects. In HSE06 these atoms have left their sites in the clean stack, by up to 2.0 Å: in charge +1, Ga2; in charge −1, Ga2 and In19; in charge −2, In19. The energies and levels of such a charge include that rearrangement. In charge −1 the atoms ended in different forms in HSE06 and r²SCAN, so part of their difference is one of structure. A cell of twice the area moves HSE06's energy of charge −3 by -0.18 eV, so the values aren't converged to better than that.", "HSE06": 5.08, "HISS": 6.12, "r²SCAN": 4.35}, {"member": "7.0 Å into the In₀.₅Ga₀.₅As from interface 2, the lower (110) face of In₀.₅Ga₀.₅As under Al₂O₃ (at As47, which was bonded to two Ga and two In)", "note": "In HSE06's charge −3 a neighbouring In has moved into the vacant site and left its own, which makes another defect. So a level between such a charge and another joins two different defects. In charge −2 the atoms ended in different forms in HSE06 and r²SCAN, so part of their difference is one of structure. In a cell of twice the area, charge −2 relaxed to other bonds, which is part of its change there.", "HSE06": 5.9, "HISS": 6.99, "r²SCAN": 5.11}, {"member": "9.1 Å into the In₀.₅Ga₀.₅As from interface 2, the lower (110) face of In₀.₅Ga₀.₅As under Al₂O₃ (at As51, which was bonded to two Ga and two In)", "note": "In HSE06's charge −3 a neighbouring In has moved into the vacant site and left its own, which makes another defect. So a level between such a charge and another joins two different defects.", "HSE06": 5.72, "HISS": 6.77, "r²SCAN": 4.94}], "agreement": {"margin": 0.05, "all methods": {"on_each_member's_sign": {"agree": 4, "disagree": 0}, "on_each_pair's_order": {"agree": 5, "disagree": 0, "too_close_to_tell": 1}}, "HISS against HSE06": {"on_each_member's_sign": {"agree": 4, "disagree": 0}, "on_each_pair's_order": {"agree": 5, "disagree": 0, "too_close_to_tell": 1}, "mean_difference": 1.08, "mean_absolute_difference_as_percent_of_the_mean_size": 19.1, "mean_absolute_difference_in_changes_between_members_as_percent_of_their_mean_size": 12.0}, "r²SCAN against HSE06": {"on_each_member's_sign": {"agree": 3, "disagree": 0}, "on_each_pair's_order": {"agree": 3, "disagree": 0}, "mean_difference": -0.767, "mean_absolute_difference_as_percent_of_the_mean_size": 13.8, "mean_absolute_difference_in_changes_between_members_as_percent_of_their_mean_size": 7.3}}}, {"quantity": "the level +1/0, in eV over the valence edge of In₀.₅Ga₀.₅As", "methods_and_checks": ["Plane-wave PAW DFT, with waves that fade out about a cutoff of 510 eV and end at 561, the one k-point (¼, ¼, ¼) and 0.01 eV of Gaussian smearing. The meta-GGA r²SCAN and the screened hybrid HSE06 each relaxed all the atoms, at a fixed lattice. Each cell is a periodic stack of 200 to 350 atoms or so, and a charge's images are corrected for in a model of layered dielectrics. Each charge has the lowest form that a search found near that site with the charge kept at the defect. Where a level lies outside the stack's gap, one of its charges is only metastable, and may lie several eV over a form that gives its carrier to the bands. A layer's band edges are calculated apart, in the same functional on a k-mesh, and lined up by the potential at its inner atoms. They are the bulk material's, and lack a thin layer's confinement, though a monolayer's are those of the lone sheet. A crystal's have r²SCAN's shift from spin–orbit coupling, which nothing else has, and a glass's lie in the tails of its bands. Against 10 measured levels of dangling bonds at Si and SiC under SiO₂, HSE06 was 0.58 eV off on average (28% of the gap). That failed our check, as it did no better between like cases than predicting no change. On Si its +1/0 levels were on average 0.31 eV too low (28%), and its 0/−1 levels 0.13 eV too high (12%). On SiC those of a C adatom over a second-layer C, which may not be the measured centre, were 2.01 eV too high (62%). Against 46 measured levels of main-group defects in bulk crystals, placed in the middle of such stacks' channels, HSE06 gave a value for 43, and was 0.13 eV off on average (7% of the gap). That missed our marks, but beat predicting no change between like cases. Against 24 measured levels of transition metals placed likewise, HSE06 was 0.18 eV off on average (13% of the gap). That passed our check. Against 9 measured levels in insulators, which are less surely assigned, HSE06 gave a value for 7, and was 0.54 eV off on average (8% of the insulator's calculated gap), mostly too low. That missed our marks, but beat predicting no change between like cases. Against 36 measured valence offsets at insulators, HSE06 was 0.73 eV off on average (36% of their size), mostly too low. That missed our marks, but beat predicting no change between like cases. HSE06's isotropic hyperfine couplings were a median of 22% from 9 measured ones. That missed our marks, but beat predicting no change between like cases. On Al₂O₃ on In₀.₅Ga₀.₅As(110): Its faces' As was allowed to bond to the film's metal but not to O, which sets a large dipole. Six As and two Ga atoms there are threefold. In HSE06 the film's bands, and probably its defects' levels with them, lie 1.5 eV lower against the channel than on a cation-terminated (001) face, and the barrier for electrons is 1.2 eV in place of 2.8. Measured barriers are nearer the latter."], "members": [{"member": "2.9 Å into the In₀.₅Ga₀.₅As from interface 2, the lower (110) face of In₀.₅Ga₀.₅As under Al₂O₃ (at As14, which was bonded to two Ga and two In)", "note": "In HSE06 these two charges are never the lowest together. In HSE06's charge −3 a neighbouring In has moved into the vacant site and left its own, which makes another defect. So a level between such a charge and another joins two different defects. In HSE06 these atoms have left their sites in the clean stack, by up to 2.0 Å: in charge +1, Ga2; in charge −1, Ga2 and In19; in charge −2, In19. The energies and levels of such a charge include that rearrangement. In charge −1 the atoms ended in different forms in HSE06 and r²SCAN, so part of their difference is one of structure. A cell of twice the area moves HSE06's energy of charge −3 by -0.18 eV, so the values aren't converged to better than that.", "HSE06": 0.73, "HISS": 0.86, "TASK": 0.42, "r²SCAN": 0.44}, {"member": "4.9 Å into the In₀.₅Ga₀.₅As from interface 2, the lower (110) face of In₀.₅Ga₀.₅As under Al₂O₃ (at As29, which was bonded to two Ga and two In)", "note": "In HSE06 these two charges are never the lowest together.", "HSE06": 0.74, "HISS": 0.98, "TASK": 0.65, "r²SCAN": 0.54}, {"member": "7.0 Å into the In₀.₅Ga₀.₅As from interface 2, the lower (110) face of In₀.₅Ga₀.₅As under Al₂O₃ (at As47, which was bonded to two Ga and two In)", "note": "In HSE06 these two charges are never the lowest together. In HSE06's charge −3 a neighbouring In has moved into the vacant site and left its own, which makes another defect. So a level between such a charge and another joins two different defects. In charge −2 the atoms ended in different forms in HSE06 and r²SCAN, so part of their difference is one of structure. In a cell of twice the area, charge −2 relaxed to other bonds, which is part of its change there.", "HSE06": 0.78, "HISS": 0.98, "TASK": 0.63, "r²SCAN": 0.51}, {"member": "9.1 Å into the In₀.₅Ga₀.₅As from interface 2, the lower (110) face of In₀.₅Ga₀.₅As under Al₂O₃ (at As51, which was bonded to two Ga and two In)", "note": "In HSE06 these two charges are never the lowest together. In HSE06's charge −3 a neighbouring In has moved into the vacant site and left its own, which makes another defect. So a level between such a charge and another joins two different defects.", "HSE06": 0.8, "TASK": 0.66, "r²SCAN": 0.53}]}, {"quantity": "the level +1/−1, in eV over the valence edge of In₀.₅Ga₀.₅As", "methods_and_checks": ["Plane-wave PAW DFT, with waves that fade out about a cutoff of 510 eV and end at 561, the one k-point (¼, ¼, ¼) and 0.01 eV of Gaussian smearing. The meta-GGA r²SCAN and the screened hybrid HSE06 each relaxed all the atoms, at a fixed lattice. Each cell is a periodic stack of 200 to 350 atoms or so, and a charge's images are corrected for in a model of layered dielectrics. Each charge has the lowest form that a search found near that site with the charge kept at the defect. Where a level lies outside the stack's gap, one of its charges is only metastable, and may lie several eV over a form that gives its carrier to the bands. A layer's band edges are calculated apart, in the same functional on a k-mesh, and lined up by the potential at its inner atoms. They are the bulk material's, and lack a thin layer's confinement, though a monolayer's are those of the lone sheet. A crystal's have r²SCAN's shift from spin–orbit coupling, which nothing else has, and a glass's lie in the tails of its bands. Against 10 measured levels of dangling bonds at Si and SiC under SiO₂, HSE06 was 0.58 eV off on average (28% of the gap). That failed our check, as it did no better between like cases than predicting no change. On Si its +1/0 levels were on average 0.31 eV too low (28%), and its 0/−1 levels 0.13 eV too high (12%). On SiC those of a C adatom over a second-layer C, which may not be the measured centre, were 2.01 eV too high (62%). Against 46 measured levels of main-group defects in bulk crystals, placed in the middle of such stacks' channels, HSE06 gave a value for 43, and was 0.13 eV off on average (7% of the gap). That missed our marks, but beat predicting no change between like cases. Against 24 measured levels of transition metals placed likewise, HSE06 was 0.18 eV off on average (13% of the gap). That passed our check. Against 9 measured levels in insulators, which are less surely assigned, HSE06 gave a value for 7, and was 0.54 eV off on average (8% of the insulator's calculated gap), mostly too low. That missed our marks, but beat predicting no change between like cases. Against 36 measured valence offsets at insulators, HSE06 was 0.73 eV off on average (36% of their size), mostly too low. That missed our marks, but beat predicting no change between like cases. HSE06's isotropic hyperfine couplings were a median of 22% from 9 measured ones. That missed our marks, but beat predicting no change between like cases. On Al₂O₃ on In₀.₅Ga₀.₅As(110): Its faces' As was allowed to bond to the film's metal but not to O, which sets a large dipole. Six As and two Ga atoms there are threefold. In HSE06 the film's bands, and probably its defects' levels with them, lie 1.5 eV lower against the channel than on a cation-terminated (001) face, and the barrier for electrons is 1.2 eV in place of 2.8. Measured barriers are nearer the latter."], "members": [{"member": "2.9 Å into the In₀.₅Ga₀.₅As from interface 2, the lower (110) face of In₀.₅Ga₀.₅As under Al₂O₃ (at As14, which was bonded to two Ga and two In)", "note": "In HSE06's charge −3 a neighbouring In has moved into the vacant site and left its own, which makes another defect. So a level between such a charge and another joins two different defects. In HSE06 these atoms have left their sites in the clean stack, by up to 2.0 Å: in charge +1, Ga2; in charge −1, Ga2 and In19; in charge −2, In19. The energies and levels of such a charge include that rearrangement. In charge −1 the atoms ended in different forms in HSE06 and r²SCAN, so part of their difference is one of structure. A cell of twice the area moves HSE06's energy of charge −3 by -0.18 eV, so the values aren't converged to better than that.", "HSE06": 0.58, "TASK": 0.34, "r²SCAN": 0.38}, {"member": "4.9 Å into the In₀.₅Ga₀.₅As from interface 2, the lower (110) face of In₀.₅Ga₀.₅As under Al₂O₃ (at As29, which was bonded to two Ga and two In)", "HSE06": 0.68, "TASK": 0.59, "r²SCAN": 0.49}, {"member": "7.0 Å into the In₀.₅Ga₀.₅As from interface 2, the lower (110) face of In₀.₅Ga₀.₅As under Al₂O₃ (at As47, which was bonded to two Ga and two In)", "note": "In HSE06's charge −3 a neighbouring In has moved into the vacant site and left its own, which makes another defect. So a level between such a charge and another joins two different defects. In charge −2 the atoms ended in different forms in HSE06 and r²SCAN, so part of their difference is one of structure. In a cell of twice the area, charge −2 relaxed to other bonds, which is part of its change there.", "HSE06": 0.7, "HISS": 0.95, "TASK": 0.56, "r²SCAN": 0.46}, {"member": "9.1 Å into the In₀.₅Ga₀.₅As from interface 2, the lower (110) face of In₀.₅Ga₀.₅As under Al₂O₃ (at As51, which was bonded to two Ga and two In)", "note": "In HSE06's charge −3 a neighbouring In has moved into the vacant site and left its own, which makes another defect. So a level between such a charge and another joins two different defects.", "HSE06": 0.73, "HISS": 1.02, "TASK": 0.66, "r²SCAN": 0.5}]}, {"quantity": "the level 0/−1, in eV over the valence edge of In₀.₅Ga₀.₅As", "methods_and_checks": ["Plane-wave PAW DFT, with waves that fade out about a cutoff of 510 eV and end at 561, the one k-point (¼, ¼, ¼) and 0.01 eV of Gaussian smearing. The meta-GGA r²SCAN and the screened hybrid HSE06 each relaxed all the atoms, at a fixed lattice. Each cell is a periodic stack of 200 to 350 atoms or so, and a charge's images are corrected for in a model of layered dielectrics. Each charge has the lowest form that a search found near that site with the charge kept at the defect. Where a level lies outside the stack's gap, one of its charges is only metastable, and may lie several eV over a form that gives its carrier to the bands. A layer's band edges are calculated apart, in the same functional on a k-mesh, and lined up by the potential at its inner atoms. They are the bulk material's, and lack a thin layer's confinement, though a monolayer's are those of the lone sheet. A crystal's have r²SCAN's shift from spin–orbit coupling, which nothing else has, and a glass's lie in the tails of its bands. Against 10 measured levels of dangling bonds at Si and SiC under SiO₂, HSE06 was 0.58 eV off on average (28% of the gap). That failed our check, as it did no better between like cases than predicting no change. On Si its +1/0 levels were on average 0.31 eV too low (28%), and its 0/−1 levels 0.13 eV too high (12%). On SiC those of a C adatom over a second-layer C, which may not be the measured centre, were 2.01 eV too high (62%). Against 46 measured levels of main-group defects in bulk crystals, placed in the middle of such stacks' channels, HSE06 gave a value for 43, and was 0.13 eV off on average (7% of the gap). That missed our marks, but beat predicting no change between like cases. Against 24 measured levels of transition metals placed likewise, HSE06 was 0.18 eV off on average (13% of the gap). That passed our check. Against 9 measured levels in insulators, which are less surely assigned, HSE06 gave a value for 7, and was 0.54 eV off on average (8% of the insulator's calculated gap), mostly too low. That missed our marks, but beat predicting no change between like cases. Against 36 measured valence offsets at insulators, HSE06 was 0.73 eV off on average (36% of their size), mostly too low. That missed our marks, but beat predicting no change between like cases. HSE06's isotropic hyperfine couplings were a median of 22% from 9 measured ones. That missed our marks, but beat predicting no change between like cases. On Al₂O₃ on In₀.₅Ga₀.₅As(110): Its faces' As was allowed to bond to the film's metal but not to O, which sets a large dipole. Six As and two Ga atoms there are threefold. In HSE06 the film's bands, and probably its defects' levels with them, lie 1.5 eV lower against the channel than on a cation-terminated (001) face, and the barrier for electrons is 1.2 eV in place of 2.8. Measured barriers are nearer the latter."], "members": [{"member": "2.9 Å into the In₀.₅Ga₀.₅As from interface 2, the lower (110) face of In₀.₅Ga₀.₅As under Al₂O₃ (at As14, which was bonded to two Ga and two In)", "note": "In HSE06 these two charges are never the lowest together. In HSE06's charge −3 a neighbouring In has moved into the vacant site and left its own, which makes another defect. So a level between such a charge and another joins two different defects. In HSE06 these atoms have left their sites in the clean stack, by up to 2.0 Å: in charge +1, Ga2; in charge −1, Ga2 and In19; in charge −2, In19. The energies and levels of such a charge include that rearrangement. In charge −1 the atoms ended in different forms in HSE06 and r²SCAN, so part of their difference is one of structure. A cell of twice the area moves HSE06's energy of charge −3 by -0.18 eV, so the values aren't converged to better than that.", "HSE06": 0.43, "HISS": 0.65, "TASK": 0.25, "r²SCAN": 0.31}, {"member": "4.9 Å into the In₀.₅Ga₀.₅As from interface 2, the lower (110) face of In₀.₅Ga₀.₅As under Al₂O₃ (at As29, which was bonded to two Ga and two In)", "note": "In HSE06 these two charges are never the lowest together.", "HSE06": 0.61, "TASK": 0.52, "r²SCAN": 0.44}, {"member": "7.0 Å into the In₀.₅Ga₀.₅As from interface 2, the lower (110) face of In₀.₅Ga₀.₅As under Al₂O₃ (at As47, which was bonded to two Ga and two In)", "note": "In HSE06 these two charges are never the lowest together. In HSE06's charge −3 a neighbouring In has moved into the vacant site and left its own, which makes another defect. So a level between such a charge and another joins two different defects. In charge −2 the atoms ended in different forms in HSE06 and r²SCAN, so part of their difference is one of structure. In a cell of twice the area, charge −2 relaxed to other bonds, which is part of its change there.", "HSE06": 0.63, "HISS": 0.92, "TASK": 0.49, "r²SCAN": 0.42}, {"member": "9.1 Å into the In₀.₅Ga₀.₅As from interface 2, the lower (110) face of In₀.₅Ga₀.₅As under Al₂O₃ (at As51, which was bonded to two Ga and two In)", "note": "In HSE06 these two charges are never the lowest together. In HSE06's charge −3 a neighbouring In has moved into the vacant site and left its own, which makes another defect. So a level between such a charge and another joins two different defects."}]}, {"quantity": "the level −1/−2, in eV over the valence edge of In₀.₅Ga₀.₅As", "methods_and_checks": ["Plane-wave PAW DFT, with waves that fade out about a cutoff of 510 eV and end at 561, the one k-point (¼, ¼, ¼) and 0.01 eV of Gaussian smearing. The meta-GGA r²SCAN and the screened hybrid HSE06 each relaxed all the atoms, at a fixed lattice. Each cell is a periodic stack of 200 to 350 atoms or so, and a charge's images are corrected for in a model of layered dielectrics. Each charge has the lowest form that a search found near that site with the charge kept at the defect. Where a level lies outside the stack's gap, one of its charges is only metastable, and may lie several eV over a form that gives its carrier to the bands. A layer's band edges are calculated apart, in the same functional on a k-mesh, and lined up by the potential at its inner atoms. They are the bulk material's, and lack a thin layer's confinement, though a monolayer's are those of the lone sheet. A crystal's have r²SCAN's shift from spin–orbit coupling, which nothing else has, and a glass's lie in the tails of its bands. Against 10 measured levels of dangling bonds at Si and SiC under SiO₂, HSE06 was 0.58 eV off on average (28% of the gap). That failed our check, as it did no better between like cases than predicting no change. On Si its +1/0 levels were on average 0.31 eV too low (28%), and its 0/−1 levels 0.13 eV too high (12%). On SiC those of a C adatom over a second-layer C, which may not be the measured centre, were 2.01 eV too high (62%). Against 46 measured levels of main-group defects in bulk crystals, placed in the middle of such stacks' channels, HSE06 gave a value for 43, and was 0.13 eV off on average (7% of the gap). That missed our marks, but beat predicting no change between like cases. Against 24 measured levels of transition metals placed likewise, HSE06 was 0.18 eV off on average (13% of the gap). That passed our check. Against 9 measured levels in insulators, which are less surely assigned, HSE06 gave a value for 7, and was 0.54 eV off on average (8% of the insulator's calculated gap), mostly too low. That missed our marks, but beat predicting no change between like cases. Against 36 measured valence offsets at insulators, HSE06 was 0.73 eV off on average (36% of their size), mostly too low. That missed our marks, but beat predicting no change between like cases. HSE06's isotropic hyperfine couplings were a median of 22% from 9 measured ones. That missed our marks, but beat predicting no change between like cases. On Al₂O₃ on In₀.₅Ga₀.₅As(110): Its faces' As was allowed to bond to the film's metal but not to O, which sets a large dipole. Six As and two Ga atoms there are threefold. In HSE06 the film's bands, and probably its defects' levels with them, lie 1.5 eV lower against the channel than on a cation-terminated (001) face, and the barrier for electrons is 1.2 eV in place of 2.8. Measured barriers are nearer the latter."], "members": [{"member": "2.9 Å into the In₀.₅Ga₀.₅As from interface 2, the lower (110) face of In₀.₅Ga₀.₅As under Al₂O₃ (at As14, which was bonded to two Ga and two In)", "note": "In HSE06 these two charges are never the lowest together. In HSE06's charge −3 a neighbouring In has moved into the vacant site and left its own, which makes another defect. So a level between such a charge and another joins two different defects. In HSE06 these atoms have left their sites in the clean stack, by up to 2.0 Å: in charge +1, Ga2; in charge −1, Ga2 and In19; in charge −2, In19. The energies and levels of such a charge include that rearrangement. In charge −1 the atoms ended in different forms in HSE06 and r²SCAN, so part of their difference is one of structure. A cell of twice the area moves HSE06's energy of charge −3 by -0.18 eV, so the values aren't converged to better than that.", "HSE06": 1.16, "HISS": 1.32, "TASK": 1.14, "r²SCAN": 0.88}, {"member": "7.0 Å into the In₀.₅Ga₀.₅As from interface 2, the lower (110) face of In₀.₅Ga₀.₅As under Al₂O₃ (at As47, which was bonded to two Ga and two In)", "note": "In HSE06 these two charges are never the lowest together. In HSE06's charge −3 a neighbouring In has moved into the vacant site and left its own, which makes another defect. So a level between such a charge and another joins two different defects. In charge −2 the atoms ended in different forms in HSE06 and r²SCAN, so part of their difference is one of structure. In a cell of twice the area, charge −2 relaxed to other bonds, which is part of its change there.", "HSE06": 1.2, "HISS": 1.42, "TASK": 1.22, "r²SCAN": 0.9}, {"member": "9.1 Å into the In₀.₅Ga₀.₅As from interface 2, the lower (110) face of In₀.₅Ga₀.₅As under Al₂O₃ (at As51, which was bonded to two Ga and two In)", "note": "In HSE06 these two charges are never the lowest together. In HSE06's charge −3 a neighbouring In has moved into the vacant site and left its own, which makes another defect. So a level between such a charge and another joins two different defects.", "HSE06": 1.11, "HISS": 1.24, "TASK": 1.05, "r²SCAN": 0.83}], "agreement": {"margin": 0.05, "HISS against HSE06": {"on_each_member's_sign": {"agree": 3, "disagree": 0}, "on_each_pair's_order": {"agree": 1, "disagree": 0, "too_close_to_tell": 2}, "mean_difference": 0.17, "mean_absolute_difference_as_percent_of_the_mean_size": 14.7, "mean_absolute_difference_in_changes_between_members_as_percent_of_their_mean_size": 100.0}, "TASK against HSE06": {"on_each_member's_sign": {"agree": 3, "disagree": 0}, "on_each_pair's_order": {"agree": 1, "disagree": 0, "too_close_to_tell": 2}, "mean_difference": -0.02, "mean_absolute_difference_as_percent_of_the_mean_size": 2.9, "mean_absolute_difference_in_changes_between_members_as_percent_of_their_mean_size": 88.9}, "r²SCAN against HSE06": {"on_each_member's_sign": {"agree": 3, "disagree": 0}, "on_each_pair's_order": {"agree": 1, "disagree": 0, "too_close_to_tell": 2}, "mean_difference": -0.287, "mean_absolute_difference_as_percent_of_the_mean_size": 24.8, "mean_absolute_difference_in_changes_between_members_as_percent_of_their_mean_size": 22.2}}}, {"quantity": "the level −1/−3, in eV over the valence edge of In₀.₅Ga₀.₅As", "methods_and_checks": ["Plane-wave PAW DFT, with waves that fade out about a cutoff of 510 eV and end at 561, the one k-point (¼, ¼, ¼) and 0.01 eV of Gaussian smearing. The meta-GGA r²SCAN and the screened hybrid HSE06 each relaxed all the atoms, at a fixed lattice. Each cell is a periodic stack of 200 to 350 atoms or so, and a charge's images are corrected for in a model of layered dielectrics. Each charge has the lowest form that a search found near that site with the charge kept at the defect. Where a level lies outside the stack's gap, one of its charges is only metastable, and may lie several eV over a form that gives its carrier to the bands. A layer's band edges are calculated apart, in the same functional on a k-mesh, and lined up by the potential at its inner atoms. They are the bulk material's, and lack a thin layer's confinement, though a monolayer's are those of the lone sheet. A crystal's have r²SCAN's shift from spin–orbit coupling, which nothing else has, and a glass's lie in the tails of its bands. Against 10 measured levels of dangling bonds at Si and SiC under SiO₂, HSE06 was 0.58 eV off on average (28% of the gap). That failed our check, as it did no better between like cases than predicting no change. On Si its +1/0 levels were on average 0.31 eV too low (28%), and its 0/−1 levels 0.13 eV too high (12%). On SiC those of a C adatom over a second-layer C, which may not be the measured centre, were 2.01 eV too high (62%). Against 46 measured levels of main-group defects in bulk crystals, placed in the middle of such stacks' channels, HSE06 gave a value for 43, and was 0.13 eV off on average (7% of the gap). That missed our marks, but beat predicting no change between like cases. Against 24 measured levels of transition metals placed likewise, HSE06 was 0.18 eV off on average (13% of the gap). That passed our check. Against 9 measured levels in insulators, which are less surely assigned, HSE06 gave a value for 7, and was 0.54 eV off on average (8% of the insulator's calculated gap), mostly too low. That missed our marks, but beat predicting no change between like cases. Against 36 measured valence offsets at insulators, HSE06 was 0.73 eV off on average (36% of their size), mostly too low. That missed our marks, but beat predicting no change between like cases. HSE06's isotropic hyperfine couplings were a median of 22% from 9 measured ones. That missed our marks, but beat predicting no change between like cases. On Al₂O₃ on In₀.₅Ga₀.₅As(110): Its faces' As was allowed to bond to the film's metal but not to O, which sets a large dipole. Six As and two Ga atoms there are threefold. In HSE06 the film's bands, and probably its defects' levels with them, lie 1.5 eV lower against the channel than on a cation-terminated (001) face, and the barrier for electrons is 1.2 eV in place of 2.8. Measured barriers are nearer the latter."], "members": [{"member": "2.9 Å into the In₀.₅Ga₀.₅As from interface 2, the lower (110) face of In₀.₅Ga₀.₅As under Al₂O₃ (at As14, which was bonded to two Ga and two In)", "note": "In HSE06's charge −3 a neighbouring In has moved into the vacant site and left its own, which makes another defect. So a level between such a charge and another joins two different defects. In HSE06 these atoms have left their sites in the clean stack, by up to 2.0 Å: in charge +1, Ga2; in charge −1, Ga2 and In19; in charge −2, In19. The energies and levels of such a charge include that rearrangement. In charge −1 the atoms ended in different forms in HSE06 and r²SCAN, so part of their difference is one of structure. A cell of twice the area moves HSE06's energy of charge −3 by -0.18 eV, so the values aren't converged to better than that.", "HISS": 1.25, "TASK": 1.04, "r²SCAN": 0.81}, {"member": "7.0 Å into the In₀.₅Ga₀.₅As from interface 2, the lower (110) face of In₀.₅Ga₀.₅As under Al₂O₃ (at As47, which was bonded to two Ga and two In)", "note": "In HSE06's charge −3 a neighbouring In has moved into the vacant site and left its own, which makes another defect. So a level between such a charge and another joins two different defects. In charge −2 the atoms ended in different forms in HSE06 and r²SCAN, so part of their difference is one of structure. In a cell of twice the area, charge −2 relaxed to other bonds, which is part of its change there.", "HSE06": 1.08, "HISS": 1.25, "TASK": 1.09, "r²SCAN": 0.83}, {"member": "9.1 Å into the In₀.₅Ga₀.₅As from interface 2, the lower (110) face of In₀.₅Ga₀.₅As under Al₂O₃ (at As51, which was bonded to two Ga and two In)", "note": "In HSE06's charge −3 a neighbouring In has moved into the vacant site and left its own, which makes another defect. So a level between such a charge and another joins two different defects.", "HISS": 1.19, "TASK": 1.02, "r²SCAN": 0.8}]}, {"quantity": "the formation energy of charge 0, in eV, with atoms exchanged with their elements", "methods_and_checks": ["Plane-wave PAW DFT, with waves that fade out about a cutoff of 510 eV and end at 561, the one k-point (¼, ¼, ¼) and 0.01 eV of Gaussian smearing. The meta-GGA r²SCAN and the screened hybrid HSE06 each relaxed all the atoms, at a fixed lattice. Each cell is a periodic stack of 200 to 350 atoms or so, and a charge's images are corrected for in a model of layered dielectrics. Each charge has the lowest form that a search found near that site with the charge kept at the defect. Where a level lies outside the stack's gap, one of its charges is only metastable, and may lie several eV over a form that gives its carrier to the bands. A layer's band edges are calculated apart, in the same functional on a k-mesh, and lined up by the potential at its inner atoms. They are the bulk material's, and lack a thin layer's confinement, though a monolayer's are those of the lone sheet. A crystal's have r²SCAN's shift from spin–orbit coupling, which nothing else has, and a glass's lie in the tails of its bands. Against 10 measured levels of dangling bonds at Si and SiC under SiO₂, HSE06 was 0.58 eV off on average (28% of the gap). That failed our check, as it did no better between like cases than predicting no change. On Si its +1/0 levels were on average 0.31 eV too low (28%), and its 0/−1 levels 0.13 eV too high (12%). On SiC those of a C adatom over a second-layer C, which may not be the measured centre, were 2.01 eV too high (62%). Against 46 measured levels of main-group defects in bulk crystals, placed in the middle of such stacks' channels, HSE06 gave a value for 43, and was 0.13 eV off on average (7% of the gap). That missed our marks, but beat predicting no change between like cases. Against 24 measured levels of transition metals placed likewise, HSE06 was 0.18 eV off on average (13% of the gap). That passed our check. Against 9 measured levels in insulators, which are less surely assigned, HSE06 gave a value for 7, and was 0.54 eV off on average (8% of the insulator's calculated gap), mostly too low. That missed our marks, but beat predicting no change between like cases. Against 36 measured valence offsets at insulators, HSE06 was 0.73 eV off on average (36% of their size), mostly too low. That missed our marks, but beat predicting no change between like cases. HSE06's isotropic hyperfine couplings were a median of 22% from 9 measured ones. That missed our marks, but beat predicting no change between like cases. On Al₂O₃ on In₀.₅Ga₀.₅As(110): Its faces' As was allowed to bond to the film's metal but not to O, which sets a large dipole. Six As and two Ga atoms there are threefold. In HSE06 the film's bands, and probably its defects' levels with them, lie 1.5 eV lower against the channel than on a cation-terminated (001) face, and the barrier for electrons is 1.2 eV in place of 2.8. Measured barriers are nearer the latter."], "members": [{"member": "2.9 Å into the In₀.₅Ga₀.₅As from interface 2, the lower (110) face of In₀.₅Ga₀.₅As under Al₂O₃ (at As14, which was bonded to two Ga and two In)", "note": "In HSE06's charge −3 a neighbouring In has moved into the vacant site and left its own, which makes another defect. So a level between such a charge and another joins two different defects. In HSE06 these atoms have left their sites in the clean stack, by up to 2.0 Å: in charge +1, Ga2; in charge −1, Ga2 and In19; in charge −2, In19. The energies and levels of such a charge include that rearrangement. In charge −1 the atoms ended in different forms in HSE06 and r²SCAN, so part of their difference is one of structure. A cell of twice the area moves HSE06's energy of charge −3 by -0.18 eV, so the values aren't converged to better than that.", "HSE06": 2.52, "HISS": 2.97, "r²SCAN": 2.42}, {"member": "4.9 Å into the In₀.₅Ga₀.₅As from interface 2, the lower (110) face of In₀.₅Ga₀.₅As under Al₂O₃ (at As29, which was bonded to two Ga and two In)", "HSE06": 2.93, "HISS": 3.34, "r²SCAN": 2.95}, {"member": "7.0 Å into the In₀.₅Ga₀.₅As from interface 2, the lower (110) face of In₀.₅Ga₀.₅As under Al₂O₃ (at As47, which was bonded to two Ga and two In)", "note": "In HSE06's charge −3 a neighbouring In has moved into the vacant site and left its own, which makes another defect. So a level between such a charge and another joins two different defects. In charge −2 the atoms ended in different forms in HSE06 and r²SCAN, so part of their difference is one of structure. In a cell of twice the area, charge −2 relaxed to other bonds, which is part of its change there.", "HSE06": 3.11, "HISS": 3.58, "r²SCAN": 3.04}, {"member": "9.1 Å into the In₀.₅Ga₀.₅As from interface 2, the lower (110) face of In₀.₅Ga₀.₅As under Al₂O₃ (at As51, which was bonded to two Ga and two In)", "note": "In HSE06's charge −3 a neighbouring In has moved into the vacant site and left its own, which makes another defect. So a level between such a charge and another joins two different defects.", "HSE06": 2.92, "HISS": 3.31, "r²SCAN": 2.85}], "agreement": {"margin": 0.05, "all methods": {"on_each_member's_sign": {"agree": 4, "disagree": 0}, "on_each_pair's_order": {"agree": 5, "disagree": 0, "too_close_to_tell": 1}}, "HISS against HSE06": {"on_each_member's_sign": {"agree": 4, "disagree": 0}, "on_each_pair's_order": {"agree": 5, "disagree": 0, "too_close_to_tell": 1}, "mean_difference": 0.43, "mean_absolute_difference_as_percent_of_the_mean_size": 15.0, "mean_absolute_difference_in_changes_between_members_as_percent_of_their_mean_size": 15.7}, "r²SCAN against HSE06": {"on_each_member's_sign": {"agree": 4, "disagree": 0}, "on_each_pair's_order": {"agree": 5, "disagree": 0, "too_close_to_tell": 1}, "mean_difference": -0.055, "mean_absolute_difference_as_percent_of_the_mean_size": 2.3, "mean_absolute_difference_in_changes_between_members_as_percent_of_their_mean_size": 20.2}}}, {"quantity": "the formation energy of charge −1, in eV, with atoms exchanged with their elements and the Fermi level at the valence edge of In₀.₅Ga₀.₅As", "methods_and_checks": ["Plane-wave PAW DFT, with waves that fade out about a cutoff of 510 eV and end at 561, the one k-point (¼, ¼, ¼) and 0.01 eV of Gaussian smearing. The meta-GGA r²SCAN and the screened hybrid HSE06 each relaxed all the atoms, at a fixed lattice. Each cell is a periodic stack of 200 to 350 atoms or so, and a charge's images are corrected for in a model of layered dielectrics. Each charge has the lowest form that a search found near that site with the charge kept at the defect. Where a level lies outside the stack's gap, one of its charges is only metastable, and may lie several eV over a form that gives its carrier to the bands. A layer's band edges are calculated apart, in the same functional on a k-mesh, and lined up by the potential at its inner atoms. They are the bulk material's, and lack a thin layer's confinement, though a monolayer's are those of the lone sheet. A crystal's have r²SCAN's shift from spin–orbit coupling, which nothing else has, and a glass's lie in the tails of its bands. Against 10 measured levels of dangling bonds at Si and SiC under SiO₂, HSE06 was 0.58 eV off on average (28% of the gap). That failed our check, as it did no better between like cases than predicting no change. On Si its +1/0 levels were on average 0.31 eV too low (28%), and its 0/−1 levels 0.13 eV too high (12%). On SiC those of a C adatom over a second-layer C, which may not be the measured centre, were 2.01 eV too high (62%). Against 46 measured levels of main-group defects in bulk crystals, placed in the middle of such stacks' channels, HSE06 gave a value for 43, and was 0.13 eV off on average (7% of the gap). That missed our marks, but beat predicting no change between like cases. Against 24 measured levels of transition metals placed likewise, HSE06 was 0.18 eV off on average (13% of the gap). That passed our check. Against 9 measured levels in insulators, which are less surely assigned, HSE06 gave a value for 7, and was 0.54 eV off on average (8% of the insulator's calculated gap), mostly too low. That missed our marks, but beat predicting no change between like cases. Against 36 measured valence offsets at insulators, HSE06 was 0.73 eV off on average (36% of their size), mostly too low. That missed our marks, but beat predicting no change between like cases. HSE06's isotropic hyperfine couplings were a median of 22% from 9 measured ones. That missed our marks, but beat predicting no change between like cases. On Al₂O₃ on In₀.₅Ga₀.₅As(110): Its faces' As was allowed to bond to the film's metal but not to O, which sets a large dipole. Six As and two Ga atoms there are threefold. In HSE06 the film's bands, and probably its defects' levels with them, lie 1.5 eV lower against the channel than on a cation-terminated (001) face, and the barrier for electrons is 1.2 eV in place of 2.8. Measured barriers are nearer the latter."], "members": [{"member": "2.9 Å into the In₀.₅Ga₀.₅As from interface 2, the lower (110) face of In₀.₅Ga₀.₅As under Al₂O₃ (at As14, which was bonded to two Ga and two In)", "note": "In HSE06's charge −3 a neighbouring In has moved into the vacant site and left its own, which makes another defect. So a level between such a charge and another joins two different defects. In HSE06 these atoms have left their sites in the clean stack, by up to 2.0 Å: in charge +1, Ga2; in charge −1, Ga2 and In19; in charge −2, In19. The energies and levels of such a charge include that rearrangement. In charge −1 the atoms ended in different forms in HSE06 and r²SCAN, so part of their difference is one of structure. A cell of twice the area moves HSE06's energy of charge −3 by -0.18 eV, so the values aren't converged to better than that.", "HSE06": 2.94, "HISS": 3.62, "r²SCAN": 2.73}, {"member": "4.9 Å into the In₀.₅Ga₀.₅As from interface 2, the lower (110) face of In₀.₅Ga₀.₅As under Al₂O₃ (at As29, which was bonded to two Ga and two In)", "HSE06": 3.54, "HISS": 4.31, "r²SCAN": 3.4}, {"member": "7.0 Å into the In₀.₅Ga₀.₅As from interface 2, the lower (110) face of In₀.₅Ga₀.₅As under Al₂O₃ (at As47, which was bonded to two Ga and two In)", "note": "In HSE06's charge −3 a neighbouring In has moved into the vacant site and left its own, which makes another defect. So a level between such a charge and another joins two different defects. In charge −2 the atoms ended in different forms in HSE06 and r²SCAN, so part of their difference is one of structure. In a cell of twice the area, charge −2 relaxed to other bonds, which is part of its change there.", "HSE06": 3.74, "HISS": 4.5, "r²SCAN": 3.46}, {"member": "9.1 Å into the In₀.₅Ga₀.₅As from interface 2, the lower (110) face of In₀.₅Ga₀.₅As under Al₂O₃ (at As51, which was bonded to two Ga and two In)", "note": "In HSE06's charge −3 a neighbouring In has moved into the vacant site and left its own, which makes another defect. So a level between such a charge and another joins two different defects.", "HSE06": 3.6, "HISS": 4.38, "r²SCAN": 3.33}], "agreement": {"margin": 0.05, "all methods": {"on_each_member's_sign": {"agree": 4, "disagree": 0}, "on_each_pair's_order": {"agree": 5, "disagree": 1}}, "HISS against HSE06": {"on_each_member's_sign": {"agree": 4, "disagree": 0}, "on_each_pair's_order": {"agree": 6, "disagree": 0}, "mean_difference": 0.747, "mean_absolute_difference_as_percent_of_the_mean_size": 21.6, "mean_absolute_difference_in_changes_between_members_as_percent_of_their_mean_size": 12.6}, "r²SCAN against HSE06": {"on_each_member's_sign": {"agree": 4, "disagree": 0}, "on_each_pair's_order": {"agree": 5, "disagree": 1}, "mean_difference": -0.225, "mean_absolute_difference_as_percent_of_the_mean_size": 6.5, "mean_absolute_difference_in_changes_between_members_as_percent_of_their_mean_size": 19.5}}}]}